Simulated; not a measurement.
{"reaction": "TiCl3(Me-amd) → TiCl2(Me-amd) + Cl", "what": "Loss of Cl from trichloro(N,N'-dimethylacetamidinato)titanium as a radical, in the gas", "ligands": {"Me-amd": "N,N'-dimethylacetamidinato"}, "about": "Each species is calculated as one uncharged molecule in vacuum, in its lowest form found, whatever its form in a real solid, liquid or vapour. Molecules are chosen to fill series, and some have never been made.", "series": ["Loss of Cl from MCl3(Me-amd) as a radical, in the gas", "Loss of Cl from TiCl3Z as a radical, in the gas"], "method": {"program": "The DFT code, in Gaussian basis sets, with all electrons and scalar relativity (X2C).", "structures": "Shapes, conformers and spins were searched with the learned potential OrbMol-v2. The lowest few of each spin were then relaxed in PBE0-D3(BJ), which also gave the harmonic vibrations. That used x2c-TZVPPall on C and H, and the energies' basis on other atoms.", "energies": "Single points on those structures, each with a search for lower electronic states, in x2c-TZVPPall (quadruple zeta from K on) with added diffuse functions, and with no counterpoise correction. Open shells are unrestricted, and so is a singlet where that lowers it. Each species has the spin that is lowest in ωB97M-V, which is the main method. ωB97M(2) is a double hybrid. Its second-order term can fail badly for a partly filled d shell, above all in the first row.", "CCSD(T)": "On restricted Hartree–Fock orbitals, in x2c-TZVPPall, plus MP2's change on going to x2c-QZVPPall with added diffuse functions. Hf to Hg instead have cc-pwCVTZ-PP and cc-pwCVQZ-PP, with core potentials. The valence is correlated, with any shells just under it, and the rest is frozen. It isn't extrapolated to a complete basis.", "thermal_terms": "An ideal gas at 1 bar, of rigid rotors with PBE0-D3(BJ)'s unscaled harmonic vibrations. The entropy of modes under about 100 cm⁻¹ is damped by Grimme's formula. Only one conformer counts, so entropies and free energies of floppy molecules are rough. All the methods share these terms, and the spin–orbit shift.", "charges_and_bond_orders": "Intrinsic charges and spin populations come from the DFT code's own form of intrinsic atomic orbitals, and bond orders are Wiberg–Mayer indices in similar orbitals.", "spin_orbit_coupling": "Only degenerate radicals' first-order lowering is counted, from their PBE0 orbitals, or for a free atom from the DFT code's built-in PBE atom."}, "check_against_measurements": "On 30 measured transition metals' bond enthalpies (nearly all to F, Cl or methyl, and none of them to Zr or Hf), ωB97M-V is off by a mean of 18 kJ/mol (4.8%), and passes the marks that were set beforehand. Its changes between like molecules are 23% off, and 47 of the 49 clear ones have the right sign. The other methods' mean errors are PBE0-D3(BJ) 3.7%, r²SCAN-D4 6.2%, ωB97M(2) 5.3%, CCSD(T) 3.8% on 25. CCSD(T)'s leaves out 1 case with a free Cu atom or opposed spins, withheld by a rule made after this check showed that such values can be far off.", "check_of_the_search": "Of 139 random reactions that were searched again, with 2.5 times the effort and other random starts, 0 of 263 species and 2 of 32 saddles came out over 4 kJ/mol lower. The largest fall in a barrier was 41 kJ/mol (13%). The reaction enthalpies moved by a mean of 0.1 kJ/mol (0.04%). That leaves out 1 whose repeat hadn't ended.", "products_less_reactants": {"enthalpy_at_298_K_kJ_per_mol": {"ωB97M-V": 306.7, "PBE0-D3(BJ)": 322.4, "r²SCAN-D4": 358.7, "ωB97M(2)": 332.4, "CCSD(T)": 327.4}, "agreement": "The 5 values agree on its sign. They span 52 kJ/mol, or 17% of ωB97M-V's.", "its_parts_kJ_per_mol": {"ωB97M-V electronic energy": 312.9, "spin–orbit shift": -3.7, "PBE0-D3(BJ) zero-point energy": -4.2, "heating to 298 K": 1.7}, "PBE0-D3(BJ)_entropy_at_298_K_J_per_mol_K": 125, "ωB97M-V_Gibbs_energy_at_1_bar_kJ_per_mol": {"298 K": 270, "500 K": 244, "700 K": 218}, "D3(BJ)_dispersion's_part_of_PBE0's_value_kJ_per_mol": 12.9}, "the_broken_bond_in_PBE0-D3(BJ)": {"ligand": "Cl", "distances_Å": {"Ti–Cl": 2.236}, "bond_order": 0.9, "relaxed_force_constant_N_per_m": 195, "ligand's_intrinsic_charge_e": -0.4, "ligand's_Bader_charge_e": -0.59, "electronic_energy_to_part_the_unrelaxed_fragments_kJ_per_mol": 383, "their_relaxation_afterwards_kJ_per_mol": {"the rest": -54, "the ligand": 0}}, "ceilings_on_the_rate": {"method": "A rough ceiling, as no path was searched: the equilibrium constant, times the rate at which the two products would rejoin if every collision of hard spheres 5 Å across did so, and at most kT/h. A barrier to rejoining, a change of spin or the need to line up makes the real rate lower, perhaps by powers of ten. It's the forward rate alone, in the high-pressure limit, so a small molecule at a reactor's pressure can be far slower, and a surface far faster. The rates aren't checked against measurements, and an error of 10 kJ/mol changes one 8-fold at 300 °C. The methods share their entropies, whose error can be tenfold too, and isn't in the spread.", "200 °C": {"log10_of_the_rate_per_s": {"ωB97M-V": -17.4, "PBE0-D3(BJ)": -19.2, "r²SCAN-D4": -23.2, "ωB97M(2)": -20.3, "CCSD(T)": -19.7}, "spread_across_methods_in_powers_of_ten": 5.7, "in_ωB97M-V": {"set_by": "the products' parting", "ΔH_kJ_per_mol": 307, "log10_of_the_prefactor_of_exp(−ΔH/RT)_per_s": 16.4}}, "300 °C": {"log10_of_the_rate_per_s": {"ωB97M-V": -11.6, "PBE0-D3(BJ)": -13.0, "r²SCAN-D4": -16.3, "ωB97M(2)": -13.9, "CCSD(T)": -13.4}, "spread_across_methods_in_powers_of_ten": 4.7, "in_ωB97M-V": {"set_by": "the products' parting", "ΔH_kJ_per_mol": 306, "log10_of_the_prefactor_of_exp(−ΔH/RT)_per_s": 16.4}}, "400 °C": {"log10_of_the_rate_per_s": {"ωB97M-V": -7.4, "PBE0-D3(BJ)": -8.6, "r²SCAN-D4": -11.5, "ωB97M(2)": -9.4, "CCSD(T)": -9.0}, "spread_across_methods_in_powers_of_ten": 4.0, "in_ωB97M-V": {"set_by": "the products' parting", "ΔH_kJ_per_mol": 306, "log10_of_the_prefactor_of_exp(−ΔH/RT)_per_s": 16.3}}}, "species": [{"species": "TiCl3(Me-amd)", "name": "trichloro(N,N'-dimethylacetamidinato)titanium", "formula": "C4H9Cl3N2Ti", "spin": "singlet", "starts_relaxed": {"by the learned potential": 24, "by DFT, until clearly higher": 4}, "in_PBE0-D3(BJ)": {"bonds_to_the_centre": [{"ligand": "Cl", "count": 1, "distances_Å": {"Ti–Cl": 2.191}, "bond_order": 1.02, "relaxed_force_constant_N_per_m": 203, "ligand's_intrinsic_charge_e": -0.34}, {"ligand": "Cl", "count": 1, "distances_Å": {"Ti–Cl": 2.236}, "bond_order": 0.9, "relaxed_force_constant_N_per_m": 195, "ligand's_intrinsic_charge_e": -0.4}, {"ligand": "Cl", "count": 1, "distances_Å": {"Ti–Cl": 2.213}, "bond_order": 0.96, "relaxed_force_constant_N_per_m": 185, "ligand's_intrinsic_charge_e": -0.38}, {"ligand": "Me-amd", "count": 1, "binds": "by 2 of its 2 possible donor atoms", "distances_Å": {"Ti–N": [2.014, 2.07]}, "sum_of_those_bonds'_orders": 1.18, "ligand's_intrinsic_charge_e": -0.15}], "angles_degrees": {"Cl–Ti–Cl": [100, 103, 113], "Cl–Ti–N": [88, 91, 97, 118, 124, 151], "N–Ti–N": [64]}, "centre's_charge_e": {"intrinsic": 1.27, "Bader": 2.14}, "dipole_moment_D": 6.85, "highest_filled_level_eV": -7.05, "orbital_gap_eV": 4.29, "zero_point_energy_kJ_per_mol": 356.2, "entropy_at_298_K_J_per_mol_K": 521, "strongest_harmonic_infrared_bands_[cm⁻¹,km/mol]": [[422, 138], [448, 124], [481, 153], [1545, 173], [1614, 187]], "atoms_Å": "Ti 0.000 0.000 0.000; Cl -2.179 -0.211 0.085; Cl 0.593 -0.100 2.154; Cl 0.667 2.055 -0.479; C 0.114 0.056 -3.263; N 0.240 -0.566 -1.977; C 1.164 -1.433 -1.632; C 2.177 -2.058 -2.525; N 1.108 -1.651 -0.318; C 2.027 -2.504 0.384; H -0.889 0.468 -3.358; H 0.825 0.879 -3.386; H 0.259 -0.661 -4.075; H 2.171 -3.141 -2.393; H 3.172 -1.704 -2.247; H 2.000 -1.820 -3.570; H 3.066 -2.173 0.283; H 1.956 -3.535 0.024; H 1.775 -2.494 1.441"}}, {"species": "TiCl2(Me-amd)", "name": "dichloro(N,N'-dimethylacetamidinato)titanium", "formula": "C4H9Cl2N2Ti", "spin": "doublet", "⟨S²⟩_in_ωB97M-V": 0.753, "starts_relaxed": {"by the learned potential": 24, "by DFT, until clearly higher": 1}, "in_PBE0-D3(BJ)": {"bonds_to_the_centre": [{"ligand": "Cl", "count": 2, "distances_Å": {"Ti–Cl": 2.244}, "bond_order": 0.85, "relaxed_force_constant_N_per_m": 202, "ligand's_intrinsic_charge_e": -0.49}, {"ligand": "Me-amd", "count": 1, "binds": "by 2 of its 2 possible donor atoms", "distances_Å": {"Ti–N": [2.02, 2.023]}, "sum_of_those_bonds'_orders": 1.23, "ligand's_intrinsic_charge_e": -0.22}], "angles_degrees": {"Cl–Ti–Cl": [124], "Cl–Ti–N": [109, 117], "N–Ti–N": [66]}, "centre's_charge_e": {"intrinsic": 1.2, "Bader": 1.86}, "centre's_intrinsic_spin_population": 1.05, "dipole_moment_D": 6.21, "highest_filled_level_eV": -5.87, "orbital_gap_eV": 4.38, "zero_point_energy_kJ_per_mol": 352.0, "entropy_at_298_K_J_per_mol_K": 480, "strongest_harmonic_infrared_bands_[cm⁻¹,km/mol]": [[445, 119], [474, 162], [1433, 117], [1570, 274], [3016, 128]], "atoms_Å": "Ti 0.000 0.000 0.000; Cl 1.320 0.747 -1.653; Cl 0.457 0.278 2.172; C -0.509 -3.105 -0.930; N -0.836 -1.756 -0.556; C -1.902 -1.106 -1.006; C -2.917 -1.668 -1.942; N -1.932 0.149 -0.570; C -2.935 1.090 -0.986; H -1.278 -3.814 -0.607; H -0.364 -3.218 -2.009; H 0.421 -3.389 -0.441; H -2.781 -2.735 -2.096; H -2.843 -1.161 -2.907; H -3.921 -1.485 -1.557; H -2.738 2.050 -0.514; H -3.939 0.773 -0.683; H -2.940 1.246 -2.071"}}, {"species": "Cl", "name": "chlorine atom", "formula": "Cl", "smiles": "[Cl]", "spin": "doublet", "⟨S²⟩_in_ωB97M-V": 0.752}], "run_times": ["search over shapes, conformers and spins, with the learned potential OrbMol-v2, 2 runs (18 to 19 atoms): 106 to 120 s each on 4 vCPUs (AMD EPYC).", "PBE0-D3(BJ) relaxations and vibrations, in the DFT code, 2 runs (18 to 19 atoms): 859 to 871 s each on 8 vCPUs (AMD EPYC).", "single points in four functionals, with PBE0's charges and bond orders, in the DFT code, 2 runs (18 to 19 atoms): 235 to 360 s each on 8 vCPUs (AMD EPYC).", "PBE0-D3(BJ) relaxations and vibrations, in the DFT code (1 atoms): 5 s on 4 vCPUs (Intel Xeon).", "single points in four functionals, with PBE0's charges and bond orders, in the DFT code (1 atoms): 7 s on 4 vCPUs (Intel Xeon).", "CCSD(T) in a triple-zeta basis, and MP2 in a quadruple-zeta one, in the DFT code, 2 runs (18 to 19 atoms): 29 to 100 s each on one H200.", "CCSD(T) in a triple-zeta basis, and MP2 in a quadruple-zeta one, in the DFT code (1 atoms): 4 s on 4 vCPUs (AMD EPYC).", "PBE0-D3(BJ) single points of the two unrelaxed fragments, in the DFT code (18 atoms): 22 s on 8 vCPUs (AMD EPYC)."]}